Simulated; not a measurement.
{"formula": "C5H12ClNO", "space_group": "P2_1/c", "property": "effective masses", "method": {"name": "r²SCAN+rVV10 without spin–orbit coupling or phonons, as the bare bands' conductivity masses, averaged over each edge's carriers at 300 K", "program": "The DFT code and BoltzTraP2 26.3.1"}, "notes": ["A carrier's mass is the harmonic mean over directions.", "The distance to the next band is the least at one k-point, among the states within 0.1 eV of the edge.", "The remaining notes are on the crystal's structure and ground state.", "In a crystal of molecules, the gap in r²SCAN+rVV10 was typically 35 to 45% narrower than by G₀W₀ in our tests."], "caution": "Some of these results are doubtful; see the notes after them.", "values": {"electron_mass_mₑ": 1.7, "electron_masses_by_direction_mₑ": {"along b": 1.1, "at 17° from [101]": 1.6, "at 16° from [10−1]": 5.6}, "electron_density_of_states_mass_mₑ": 1.9, "effective_density_of_conduction_states_at_300_K_per_cm3": 6.8e+19, "conduction_bottom_at": "Γ", "distance_to_the_next_conduction_band_eV": 0.0, "hole_mass_mₑ": 8.3, "hole_masses_by_direction_mₑ": {"along b": 5.5, "at 2° from the normal to the bc plane": 6.4, "at 2° from c": 49}, "hole_density_of_states_mass_mₑ": 7.7, "effective_density_of_valence_states_at_300_K_per_cm3": 5.4e+20, "valence_top_at": "Γ", "distance_to_the_next_valence_band_eV": 0.0}, "structure": {"cell": {"a": 5.154, "b": 25.162, "c": 5.058, "beta": 96.11}, "sites": [["C", "4e", 0.0163, 0.085, 0.1441], ["C", "4e", 0.0541, 0.6423, 0.4214], ["C", "4e", 0.1062, 0.0775, 0.4364], ["C", "4e", 0.1766, 0.1785, 0.1711], ["C", "4e", 0.3267, 0.1169, 0.5198], ["H", "4e", 0.0581, 0.5844, 0.9473], ["H", "4e", 0.1132, 0.6475, 0.6336], ["H", "4e", 0.1231, 0.2199, 0.1308], ["H", "4e", 0.1087, 0.1844, 0.5552], ["H", "4e", 0.1642, 0.0703, 0.0232], ["H", "4e", 0.1743, 0.0368, 0.4756], ["H", "4e", 0.2198, 0.6541, 0.3161], ["H", "4e", 0.2718, 0.7416, 0.756], ["H", "4e", 0.3441, 0.1697, 0.0618], ["H", "4e", 0.3867, 0.1135, 0.7325], ["H", "4e", 0.4499, 0.7075, 0.9625], ["H", "4e", 0.4972, 0.1065, 0.4186], ["O", "4e", 0.2755, 0.7254, 0.9326], ["N", "4e", 0.2607, 0.1724, 0.4555], ["Cl", "4e", 0.266, 0.5427, 0.4516]], "relaxed_in": "r²SCAN+rVV10", "starting_structure": "a measured one from the Crystallography Open Database"}, "ground_state": {"method": "r²SCAN+rVV10", "program": "dft", "energy_above_hull_meV_per_atom": 144, "magnetic_order": "none"}, "notes_on_the_results": {"notes": ["A check of the slopes at some points suggests that the interpolation makes the electrons about 8% too light.", "The remaining notes are on the crystal's structure and ground state.", "Its volume ends 8% smaller than in the measured structure from which it began. The calculation leaves out thermal and zero-point expansion.", "Another structure of this formula, a measured one (COD 7219502) in space group P2_1/c too, made of separate Cl and C₅H₁₂ON groups, lies 41 meV per atom below the crystal."], "on_the_method": {"known_error": "We have no test on crystals of molecules or on bands as narrow as its holes', whose masses depend strongly on the functional, and whose real carriers often hop as small polarons."}}, "run_times": {"this_property": ["r²SCAN+rVV10 single point with band energies, 6 runs (80 atoms, 21 k-points): from 31 s (bands at 149 k-points) to 80 s (bands at 320 k-points) on 16 vCPUs (Intel Xeon), summing to 5.7 min.", "BoltzTraP2, band interpolation and Boltzmann transport (80 atoms, 6 bands, 578 irreducible k-points): 14 s on 4 vCPUs (AMD EPYC).", "Together these used 93 vCPU-minutes."]}}